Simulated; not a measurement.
{"formula": "YPd4Au2", "space_group": "I4/mmm", "property": "electric field gradients and quadrupole couplings", "method": {"name": "r²SCAN", "program": "our DFT code", "known_error": "These runs use's own PAW data, which differ from the ground state's."}, "notes": ["The gradients are for atoms at rest. Vzz is the tensor's principal value of largest size. A coupling is the size of eQVzz/h, for the isotope's tabulated quadrupole moment Q (Stone, IAEA, INDC(NDS)-0833, 2021).", "Spin–orbit coupling is left out, which can move the gradients at and beside Au. In our tests it moved some heavy elements' by next to nothing, and Bi's in Bi₂Se₃ by over half."], "caution": "Some of these results are doubtful; see the notes after them.", "structure": {"cell": {"a": 6.746, "c": 5.43}, "sites": [["Y", "2a", 0, 0, 0], ["Pd", "8h", 0.2985, 0.2985, 0], ["Au", "4d", 0, 0.5, 0.25]], "relaxed_in": "r²SCAN", "starting_structure": "a calculated one from the Alexandria database"}, "values": {"sites": {"Y": {"Vzz_1e21_V_per_m2": 2.15, "asymmetry": 0.0}, "Pd": {"Vzz_1e21_V_per_m2": 9.44, "asymmetry": 0.18, "isotope": "105Pd", "quadrupole_coupling_size_MHz": 151, "highest_NQR_line_MHz": 44.9}, "Au": {"Vzz_1e21_V_per_m2": -7.37, "asymmetry": 0.0, "Vzz_axis": "along c (towards a neighbouring Au)", "isotope": "197Au", "quadrupole_coupling_size_MHz": 97.5, "highest_NQR_line_MHz": 48.8}}}, "ground_state": {"method": "r²SCAN", "program": "our DFT code", "energy_above_hull_meV_per_atom": 72, "magnetic_order": "none"}, "notes_on_the_results": {"notes": ["By Löwdin's projections in our DFT code, Au's d orbitals hold 9.68 electrons, and dxy + dx²−y² − (dxz + dyz)/2 − dz² is +0.01, with z along the axis of Vzz. These counts move charge from anions to cations, so they compare only between sites with like neighbours, and to about 0.03 electron. A positive imbalance makes Vzz more positive, but uneven p orbitals, which aren't counted, often outweigh it.", "The gradient at Pd is what is left of large parts that cancel. In our repeats of gradients over 0.3 × 10²¹ V/m² that passed our other checks, our DFT code's and VASP's sizes differed by over a quarter at 3 of 36 sites of Pd.", "The gradient at Au is less sure than the known error says. Those of linear gold(I) were 11 to 38% too small, and those of square-planar gold(III) up to 1.9 mm/s off, most of all where the measured one is near zero.", "At Y and Pd, a coarser mesh of k-points may change the gradient by up to a quarter, or by 0.04 × 10²¹ V/m² where it is small."]}, "run_times": {"this_property": ["Our DFT code, r²SCAN single point with electric field gradients (7 atoms, 15×15×15 k-mesh): 98 s on 4 vCPUs (Intel Xeon).", "Our DFT code, r²SCAN single point with electric field gradients on a coarser k-mesh as a check (7 atoms, 1,536 k-points): 36 s on 4 vCPUs (Intel Xeon).", "Our DFT code, r²SCAN single point (7 atoms, 9×9×9 k-mesh): 10 s on 4 vCPUs (AMD EPYC).", "Together these used 9.6 vCPU-minutes."]}}